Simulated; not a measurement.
{"formula": "YIr6B5", "space_group": "C2/m", "property": "electric field gradients and quadrupole couplings", "method": {"name": "r²SCAN", "program": "dft", "known_error": "These runs use's own PAW data, which differ from the ground state's."}, "notes": ["The gradients are for atoms at rest. Vzz is the tensor's principal value of largest size. A coupling is the size of eQVzz/h, for the isotope's tabulated quadrupole moment Q (Stone, IAEA, INDC(NDS)-0833, 2021). A site's number counts its element's sites in the structure's order.", "Spin–orbit coupling is left out, which can move the gradients at and beside Ir. In our tests it moved some heavy elements' by next to nothing, and Bi's in Bi₂Se₃ by over half."], "caution": "Some of these results are doubtful; see the notes after them.", "values": {"sites": {"Y": {"Vzz_1e21_V_per_m2": 7.35, "asymmetry": 0.61}, "Ir1": {"Vzz_1e21_V_per_m2": 3.84, "asymmetry": 0.92, "Vzz_axis": "at 16° to its shortest bond (to B)", "isotope": "191Ir", "quadrupole_coupling_size_MHz": 75.7, "highest_NQR_line_MHz": 42.9}, "Ir2": {"Vzz_1e21_V_per_m2": 20.2, "asymmetry": 0.85, "Vzz_axis": "at 68° to its shortest bond (to B)", "isotope": "191Ir", "quadrupole_coupling_size_MHz": 398, "highest_NQR_line_MHz": 222}, "B1": {"Vzz_1e21_V_per_m2": -2.65, "asymmetry": 0.24, "isotope": "11B", "quadrupole_coupling_size_MHz": 2.6, "highest_NQR_line_MHz": 1.31}, "B2": {"Vzz_1e21_V_per_m2": 0.48, "asymmetry": 0.63, "isotope": "11B", "quadrupole_coupling_size_MHz": 0.468, "highest_NQR_line_MHz": 0.249}, "B3": {"Vzz_1e21_V_per_m2": 1.68, "asymmetry": 0.11, "isotope": "11B", "quadrupole_coupling_size_MHz": 1.65, "highest_NQR_line_MHz": 0.826}}}, "structure": {"cell": {"a": 5.803, "b": 9.388, "c": 6.319, "beta": 117}, "sites": [["Y", "2a", 0, 0, 0], ["Ir", "4i", 0.3636, 0, 0.7394], ["Ir", "8j", 0.1261, 0.2541, 0.7478], ["B", "2d", 0, 0.5, 0.5], ["B", "4g", 0, 0.3205, 0], ["B", "4h", 0, 0.0951, 0.5]], "relaxed_in": "r²SCAN", "starting_structure": "a calculated one from the Alexandria database"}, "ground_state": {"method": "r²SCAN", "program": "dft", "energy_above_hull_meV_per_atom": 27, "magnetic_order": "none"}, "notes_on_the_results": {"notes": ["By Löwdin's projections in the DFT code, Ir1's d orbitals hold 7.78 electrons, and dxy + dx²−y² − (dxz + dyz)/2 − dz² is −0.06, with z along the axis of Vzz; Ir2's d orbitals hold 7.89 electrons, and dxy + dx²−y² − (dxz + dyz)/2 − dz² is −0.23, with z along the axis of Vzz. These counts move charge from anions to cations, so they compare only between sites with like neighbours, and to about 0.03 electron. A positive imbalance makes Vzz more positive, but uneven p orbitals, which aren't counted, often outweigh it.", "The gradient at Ir1 and Ir2 is less sure than the known error says.", "At Y, B1, B2 and B3, a coarser mesh of k-points may change the gradient by up to a quarter, or by 0.04 × 10²¹ V/m² where it is small.", "Where the asymmetry is near 1, Vzz's sign and axis say little."]}, "run_times": {"this_property": ["r²SCAN single point with electric field gradients (12 atoms, 1,200 k-points): 72 s on 4 vCPUs (Intel Xeon).", "r²SCAN single point with electric field gradients on a coarser k-mesh as a check (12 atoms, 648 k-points): 42 s on 4 vCPUs (Intel Xeon).", "r²SCAN single point (12 atoms, 648 k-points): 14 s on 16 vCPUs (AMD EPYC).", "Together these used 11 vCPU-minutes."]}}